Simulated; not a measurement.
{"formula": "C9H13NO6S", "space_group": "P2_1", "property": "spin–orbit splittings at the band edges", "method": {"name": "r²SCAN with spin–orbit coupling", "program": "dft", "known_error": "In our tests on 11 semiconductors with no atom heavier than tellurium, r²SCAN's split-off energies were typically 5% under the measured ones (in Carrier and Wei, arXiv:cond-mat/0403409), while its gaps are usually too narrow, and its spin splittings have had only one test against measurement (Sakano et al., arXiv:1205.3005)."}, "notes": ["The bands, and so the gap, were made self-consistent with spin–orbit coupling, with no atom moved.", "Coordinates of k are in the reciprocal axes of the conventional cell.", "The remaining notes are on the crystal's structure and ground state.", "In a crystal of molecules, the gap in r²SCAN+rVV10 was typically 35 to 45% narrower than by G₀W₀ in our tests."], "values": {"r²SCAN_gap_without_the_coupling_eV": 4.54, "r²SCAN_gap_with_the_coupling_eV": 4.54, "valence_top_at": "near k = (0.17, 0, 0.08)", "conduction_bottom_at": "Γ", "valence_spin_splitting_meV": 0, "conduction_spin_splitting_meV": 0, "conduction_spin_splitting_coefficient_α_eV_Å": "under 0.05"}, "structure": {"cell": {"a": 6.366, "b": 7.543, "c": 11.476, "beta": 94.21}, "sites": [["C", "2a", 0.0593, 0, 0.4625], ["C", "2a", 0.0673, 0.0361, 0.5814], ["C", "2a", 0.0888, 0.1326, 0.1959], ["C", "2a", 0.2188, 0.9935, 0.2691], ["C", "2a", 0.2253, 0.2843, 0.1605], ["C", "2a", 0.2328, 0.0325, 0.3979], ["C", "2a", 0.2509, 0.1066, 0.636], ["C", "2a", 0.4171, 0.1001, 0.4549], ["C", "2a", 0.4265, 0.1383, 0.5733], ["H", "2a", 0.0379, 0.6843, 0.7544], ["H", "2a", 0.0673, 0.5105, 0.3685], ["H", "2a", 0.0837, 0.4458, 0.581], ["H", "2a", 0.1017, 0.9789, 0.0456], ["H", "2a", 0.1248, 0.4649, 0.8883], ["H", "2a", 0.0777, 0.6449, 0.9666], ["H", "2a", 0.141, 0.8656, 0.2531], ["H", "2a", 0.383, 0.8968, 0.954], ["H", "2a", 0.376, 0.983, 0.2374], ["H", "2a", 0.3982, 0.7591, 0.0547], ["H", "2a", 0.4088, 0.4625, 0.2202], ["H", "2a", 0.4311, 0.6938, 0.3836], ["H", "2a", 0.447, 0.6249, 0.5945], ["O", "2a", 0.0619, 0.1119, 0.8295], ["O", "2a", 0.2507, 0.3187, 0.059], ["O", "2a", 0.2778, 0.3675, 0.7812], ["O", "2a", 0.2982, 0.8249, 0.003], ["O", "2a", 0.3172, 0.3674, 0.2512], ["O", "2a", 0.4464, 0.0937, 0.8444], ["N", "2a", 0.0087, 0.5506, 0.9118], ["S", "2a", 0.2549, 0.1743, 0.7837]], "relaxed_in": "r²SCAN+rVV10", "starting_structure": "a measured one from the Crystallography Open Database"}, "ground_state": {"method": "r²SCAN+rVV10", "program": "dft", "energy_above_hull_meV_per_atom": 149, "magnetic_order": "none"}, "notes_on_the_results": {"notes": ["Without the coupling, neither edge is a threefold level that lies clear of the other bands, so no split-off energy is given.", "Spins at the valence edge: the band's two branches lie within 1 meV of each other. The edge lies 0.174 Å⁻¹ from Γ, where time reversal makes them meet, and 8.7 meV higher than the band there. That is more than the splitting, so the edge has been moved by something else, and no linear coefficient describes it.", "Spins at the conduction edge: the band's two branches lie within 1 meV of each other. Near Γ they have no splitting that is linear in k, or one with a coefficient under 0.05 eV Å."]}, "run_times": {"this_property": ["r²SCAN single point, 2 runs (60 atoms): 12 s (16 k-points) and 41 s (72 k-points) on 16 vCPUs (Intel Xeon).", "r²SCAN single point with band energies, 2 runs (60 atoms, 16 k-points): 28 s (bands at 21 k-points) and 50 s (bands at 53 k-points) on 16 vCPUs (Intel Xeon).", "r²SCAN+SOC single point with band energies (60 atoms, 16 k-points, with a search for the band edges over many further k-points): 3.8 min on 16 vCPUs (Intel Xeon).", "Together these used 96 vCPU-minutes."]}}